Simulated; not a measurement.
{"formula": "NaCaAlF6", "space_group": "P321", "property": "refractive index and optical absorption", "method": {"name": "r²SCAN by independent particles, moved to HSE06's gap, without excitons, local fields, phonons or spin–orbit coupling", "program": "dft", "known_error": "In our tests on 54 crystals with direct gaps over 1.2 eV, it missed the refractive index measured below the gap by 3% on average, while Abbe numbers were about a quarter too high, and absorption near the edge was often only half the measured."}, "notes": ["The onsets rest on HSE06's gap, which is too narrow in such halides, and leave out excitons, which lower a real edge and so take back part of that error. In our tests on five, that gap lay from 1.5 eV under the measured edge of absorption to 0.3 above it.", "The remaining notes are on the crystal's structure and ground state.", "The gap of a halide in r²SCAN is typically 25 to 35% too narrow, by our tests."], "structure": {"cell": {"a": 8.913, "c": 5.055}, "sites": [["Na", "3e", 0.2877, 0, 0], ["Ca", "3f", 0.6284, 0, 0.5], ["Al", "1b", 0, 0, 0.5], ["Al", "2d", "1/3", "2/3", -0.0004], ["F", "6g", 0.0852, 0.8913, 0.2992], ["F", "6g", 0.1428, 0.5542, 0.2076], ["F", "6g", 0.2248, 0.7492, 0.7919]], "relaxed_in": "r²SCAN", "starting_structure": "a measured one from the Crystallography Open Database"}, "values": {"refractive_index_at_long_wavelengths": 1.37, "electronic_permittivity": 1.88, "refractive_index_at_589_nm": 1.37, "birefringence_at_long_wavelengths": 0.0, "birefringence_at_589_nm": 0.0, "abbe_number": 120, "onset_of_direct_absorption_at_1_per_μm_eV": 9.85, "onset_above_band_gap_eV": 0.27, "onset_of_direct_absorption_at_10_per_μm_eV": 10.32, "direct_absorption_at_589_nm_per_μm": 0, "efficiency_of_an_ideal_solar_cell_0.5_μm_thick_by_direct_absorption_percent": 0.0}, "ground_state": {"method": "r²SCAN", "program": "dft", "energy_above_hull_meV_per_atom": 0, "magnetic_order": "none"}, "notes_on_the_results": {"notes": ["Every transition is moved up by 1.40 eV, which makes the least direct gap 9.60 eV, as in HSE06. The band gap in HSE06 is 9.58 eV, and without phonons nothing is absorbed between the two.", "The transition across r²SCAN's least direct gap, at Γ, is weak: its Kane energy 2|p|²/m is 0.07 eV, as a mean over polarisations (0.11 across c and 0.00 along c). That is summed over the 2 transitions within about 0.03 eV of the lowest. The first transition at that point whose mean Kane energy is 1 eV or more lies 0.24 eV higher.", "The polarisations' onsets lie close together: their spread, from where one reaches 1 per μm to where all do, is 0.07 eV.", "Up to 17 eV, the mean ε₂, smoothed, has peaks of 1.6 at 12.3 eV and 1.7 at 13.5 eV."]}, "run_times": {"this_property": ["HSE06 single point with band energies (27 atoms, 18 k-points, bands at 3 k-points): 39 s on 16 vCPUs (AMD EPYC).", "r²SCAN single point with independent-particle optics, 2 runs (27 atoms, 72 k-points): 38 s (1 k-point for the optics, 78 empty bands) and 12 min (108 empty bands) on 4 vCPUs (AMD EPYC).", "Together these used 61 vCPU-minutes."]}}